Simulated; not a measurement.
{"formula": "MnPSe3", "space_group": "R-3", "property": "altermagnetism and spin splitting", "method": {"name": "r²SCAN+rVV10", "program": "dft", "known_error": "Its classing of a given order agreed with a second analysis for all 137 antiferromagnets in our tests, so it is as sure as the calculated order and structure."}, "notes": ["The remaining notes are on the crystal's structure and ground state.", "Without a U, the gap in r²SCAN+rVV10 of a compound with moments on an open d shell can be several times too narrow.", "r²SCAN+rVV10 can choose the wrong magnetic order, or give one to a crystal that really has none."], "values": {"is_altermagnet": false, "largest_spin_moment_within_a_sphere_μB": 4.38}, "measured": ["Measured: ordered moment 3.6 μB (for Mn, 1.5 K, neutron powder diffraction).", "Measured: ordered moment 4.666 μB (layered rhombohedral, powder, for Mn, 15 K, neutron magnetic PDF).", "Measured: ordered moment 4.74 μB (for Mn, 4.2 K, neutron powder diffraction)."], "structure": {"cell": {"a": 6.354, "c": 20.072}, "sites": [["Mn", "6c", 0, 0, 0.1675], ["P", "6c", 0, 0, 0.4446], ["Se", "18f", -0.0009, 0.3351, 0.2512]], "relaxed_in": "r²SCAN+rVV10", "starting_structure": "a calculated one from the Materials Project"}, "ground_state": {"method": "r²SCAN+rVV10", "program": "dft", "energy_above_hull_meV_per_atom": 0, "magnetic_order": "antiferromagnetic"}, "notes_on_the_results": {"notes": ["In the calculated order, spins are opposed in all of the Mn–Mn pairs at 3.67 Å. The real crystal's pattern can be another.", "It isn't an altermagnet, since an inversion takes one spin's atoms to the other's, which makes the two spins' bands the same at every k-point. None of the orders that were searched is one."]}}